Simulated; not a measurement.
{"formula": "Ag2CrF6", "space_group": "P-1", "property": "phonon spectrum", "method": {"name": "harmonic phonons by finite displacements in r²SCAN+U", "program": "The DFT code for the forces and phonopy 4.13 for the interpolation, with our own scripts for the force constants and sums", "known_error": "In our tests on crystals that r²SCAN makes magnetic metals, the highest optical frequency at Γ, without any longitudinal shift, was typically 4% from the measured one and at worst 19% (12 crystals), but it gave a stable ferromagnet (hcp Co) a large imaginary mode in two programs."}, "notes": ["The force constants are from frozen waves at 8 distinct wavevectors, on a superlattice that is at least 9 Å across. The softest waves were calculated again with more k-points. One further wave was calculated apart, and the interpolation doesn't use it.", "The electrons are smeared by 0.15 eV, which weakens any anomaly that comes from the Fermi surface.", "The sums over the modes are given whether or not the crystal survives to each temperature, and leave out anharmonicity, thermal expansion, the electrons' part and the spins' part.", "The k-points can move a metal's low modes far: in our tests a denser mesh raised one by half in one metal, and made a large imaginary one real in another.", "An instability that the Fermi surface causes between the calculated wavevectors could be missed, as could a weak one to a uniform strain.", "The Debye temperature is that of a Debye spectrum with the same mean frequency, and can lie far from the usual one, which rests on the sound waves.", "Wavevectors q are in the reciprocal axes of the conventional cell.", "The remaining notes are on the crystal's structure and ground state.", "r²SCAN+U can choose the wrong magnetic order, or give one to a crystal that really has none.", "With a U, an order of the d orbitals can distort a crystal far more than it really does."], "caution": "Some of these results are doubtful; see the notes after them.", "values": {"has_imaginary_modes": false, "highest_frequency_cm-1": 605, "optical_frequencies_at_gamma_cm-1": [45, 55, 87, 88, 116, 121, 126, 149, 161, 179, 229, 263, 268, 272, 275, 290, 301, 338, 352, 414, 454, 535, 539, 554], "frequencies_at_zone_boundary_cm-1": {"q = (0, 0, 1/2)": [27, 39, 43, 56, 69, 82, 103, 104, 126, 126, 148, 158, 171, 216, 260, 272, 273, 283, 294, 308, 332, 335, 393, 469, 543, 561, 601], "q = (1/2, 1/2, 0)": [29, 30, 52, 54, 69, 70, 104, 116, 128, 135, 158, 162, 183, 202, 235, 238, 278, 299, 303, 306, 348, 359, 396, 415, 549, 562, 592], "q = (0, 1/2, 0)": [30, 52, 58, 75, 79, 85, 85, 94, 116, 127, 128, 150, 177, 217, 252, 260, 274, 284, 306, 310, 329, 343, 402, 471, 533, 568, 593], "q = (0, 1/2, 1/2)": [34, 39, 52, 70, 79, 87, 92, 97, 118, 118, 148, 166, 179, 221, 245, 253, 281, 284, 293, 308, 347, 348, 387, 442, 525, 576, 602], "q = (1/2, 0, 1/2)": [37, 51, 62, 66, 82, 83, 86, 92, 107, 116, 153, 171, 182, 203, 248, 249, 280, 284, 287, 313, 342, 350, 413, 456, 534, 571, 580], "q = (1/2, 1/2, 1/2)": [42, 43, 56, 72, 84, 90, 114, 114, 122, 123, 135, 138, 165, 211, 242, 252, 277, 295, 308, 310, 357, 423, 438, 468, 542, 551, 554], "q = (1/2, 0, 0)": [46, 60, 62, 74, 79, 83, 95, 104, 109, 133, 147, 161, 161, 203, 255, 260, 281, 288, 304, 313, 344, 368, 401, 458, 534, 557, 605]}, "dispersion_cm-1": {"(ζ, 0, 0)": {"ζ = 0": [0, 0, 0, 45, 55, 87, 88, 116, 121, 125, 149, 161, 179, 229, 263, 268, 272, 275, 290, 301, 338, 352, 414, 454, 535, 539, 554], "ζ = 1/4*": [27, 38, 43, 63, 72, 80, 94, 107, 116, 130, 144, 165, 171, 214, 259, 264, 278, 289, 293, 309, 340, 358, 405, 453, 538, 549, 580], "ζ = 1/2": [46, 60, 62, 74, 79, 83, 95, 104, 109, 133, 147, 161, 161, 203, 255, 260, 281, 288, 304, 313, 344, 368, 401, 458, 534, 557, 605]}, "(0, ζ, 0)": {"ζ = 0": [0, 0, 0, 45, 55, 87, 88, 116, 121, 125, 149, 161, 179, 229, 263, 268, 272, 275, 290, 301, 338, 352, 414, 454, 535, 539, 554], "ζ = 1/4*": [30, 35, 51, 60, 70, 82, 87, 107, 109, 124, 140, 158, 180, 222, 257, 261, 276, 287, 294, 312, 334, 341, 407, 458, 537, 558, 571], "ζ = 1/2": [30, 52, 58, 75, 79, 85, 85, 94, 116, 127, 128, 150, 177, 217, 252, 260, 274, 284, 306, 310, 329, 343, 402, 471, 533, 568, 593]}, "(0, 0, ζ)": {"ζ = 0": [0, 0, 0, 45, 55, 87, 88, 116, 121, 125, 149, 161, 179, 229, 263, 268, 272, 275, 290, 301, 338, 352, 414, 454, 535, 539, 554], "ζ = 1/4*": [4, 27, 46, 56, 70, 78, 91, 106, 119, 126, 145, 164, 178, 222, 264, 270, 276, 283, 285, 305, 334, 343, 402, 457, 542, 550, 579], "ζ = 1/2": [27, 39, 43, 56, 69, 82, 103, 104, 126, 126, 148, 158, 171, 216, 260, 272, 273, 283, 294, 308, 332, 335, 393, 469, 543, 561, 601]}}, "density_of_states": {"bin_width_cm-1": 40, "percent_of_modes": [5, 14, 14, 9, 6, 4, 9, 13, 6, 3, 4, 3, 0, 5, 6, 0]}, "mean_frequency_cm-1": 237, "mean_frequency_by_element_cm-1": {"Ag": 90, "Cr": 359, "F": 266}, "debye_temperature_of_the_mean_frequency_K": 455, "widest_gap_cm-1": 54, "branch_groups": [{"branches": 13, "range_cm-1": [0, 187], "kinetic_energy_percent": {"F": 48, "Ag": 45}}, {"branches": 1, "range_cm-1": [202, 229], "kinetic_energy_percent": {"F": 96}}, {"branches": 6, "range_cm-1": [235, 314], "kinetic_energy_percent": {"F": 91}}, {"branches": 4, "range_cm-1": [323, 471], "kinetic_energy_percent": {"F": 93}}, {"branches": 3, "range_cm-1": [525, 605], "kinetic_energy_percent": {"F": 55, "Cr": 45}}], "zero_point_energy_meV_per_atom": 44.1, "vibrational_free_energy_meV_per_atom": {"50 K": 43, "100 K": 39, "200 K": 21, "298 K": -6, "600 K": -129, "1000 K": -351}, "vibrational_entropy_J_per_K_mol_atoms": {"50 K": 4.7, "100 K": 11.4, "200 K": 22.4, "298 K": 30.6, "600 K": 46.7, "1000 K": 59.2}, "isochoric_heat_capacity_J_per_K_mol_atoms": {"50 K": 6.9, "100 K": 12.7, "200 K": 19.0, "298 K": 21.7, "600 K": 24.0, "1000 K": 24.6}, "isochoric_specific_heat_at_298_K_J_per_g_K": 0.511, "mean_on_site_force_constant_N_per_m": {"Ag": 67, "Cr": 521, "F": 103}, "rms_displacement_along_one_axis_at_298_K_Å": null, "rms_displacement_along_one_axis_at_0_K_Å": null, "rms_displacement_by_axis_at_298_K_Å": null}, "structure": {"cell": {"a": 4.797, "b": 4.957, "c": 5.663, "alpha": 108.83, "beta": 105.2, "gamma": 94.33}, "sites": [["Ag", "2i", 0.3634, 0.3655, 0.6413], ["Cr", "1a", 0, 0, 0], ["F", "2i", 0.1062, 0.7606, 0.7243], ["F", "2i", 0.2471, 0.3113, 0.0097], ["F", "2i", 0.2963, 0.9447, 0.2527]], "relaxed_in": "r²SCAN+U (U = 1 eV on Cr)", "starting_structure": "a calculated one, made by putting other elements into a structure from the Materials Project or the Crystallography Open Database and relaxing it with the learned potential PET-OMat"}, "ground_state": {"method": "r²SCAN+U", "program": "dft", "energy_above_hull_meV_per_atom": 19, "magnetic_order": "ferromagnetic", "kind_of_order_is_decided_in_this_method": false}, "notes_on_the_results": {"notes": ["No mode is imaginary at the wavevectors that were calculated. Between them the interpolation dips to 18i cm⁻¹ in a few modes, which is probably its own error. Calculated directly at q = (1/5, −1/5, 0), where it gave 16i, the lowest mode is 18 cm⁻¹. At its other dips, calculated directly, the lowest mode is 10 cm⁻¹ at q = (0, 0, 1/6).", "The zone's boundary is listed only where a wave doubles the cell. The softest mode there has 75% of its kinetic energy on Ag and 25% on F.", "The displacements are unsettled and may be far off, and the sums at 50 to 200 K are less sure than the rest, since they rest on the longest waves, which the interpolation makes too soft.", "It's calculated as a metal, without LO–TO splitting, so if the real crystal has a gap, the top of each band of modes may be too low.", "The forces are those of its calculated ferromagnetic order at 0 K.", "Its d or f orbitals are ordered, and how its modes split depends on which of their states the search found.", "The dispersion's lines are in the reciprocal axes of the conventional cell, and run from Γ up to the wave that doubles the primitive cell. A point with * is interpolated, which is least sure for the lowest branches, and can make a real mode imaginary. On a superlattice under 10 Å across, a low mode with * can be off by half or more, as one was in our test of HfVGe. Here the interpolation may well make the lowest modes too soft.", "The remaining notes are on the crystal's structure and ground state.", "The crystal's relaxation began in space group P-31m with 9 atoms in the primitive cell, and didn't keep that symmetry.", "The magnetic order is undecided, since the lowest states are too close to rank with confidence.", "The crystal comes out as a metal with its U, which suits insulators: a U favours moments, and an order of charges or orbitals that would open a gap can be missed."]}, "run_times": {"this_property": ["r²SCAN+U single point, 213 runs (spin-polarised): from 57 s (18 atoms, 252 k-points) to 23 min (90 atoms, 48 k-points) on 16 vCPUs, summing to 18 h.", "r²SCAN+U single point, 14 runs (108 atoms, 42 k-points, spin-polarised): 8.5 to 13 min each on 32 vCPUs (AMD EPYC), summing to 2.4 h.", "phonopy, phonon spectrum and thermal properties from given force constants (9 atoms): 2 s on 4 vCPUs (Intel Xeon).", "phonopy, phonon density of states from given force constants (9 atoms): 2 s on 4 vCPUs (Intel Xeon).", "phonopy, phonon dispersion from given force constants (9 atoms): 2 s on 4 vCPUs (Intel Xeon).", "Together these used 373 vCPU-hours."]}}